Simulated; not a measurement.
{"formula": "CaFe5O7", "space_group": "Cmcm", "property": "a calculation that gave no result", "of": {"calculation": "the electrons' response", "settings": {"functional": "hse06"}}, "method": {"name": "the electrons' response in HSE06, for the crystal as relaxed in r²SCAN+U (U = 2.5 eV on Fe)", "program": "dft"}, "notes": ["The remaining notes are on the crystal's structure and ground state.", "In our tests on oxides, the gap in r²SCAN with a U missed measured ones by 0.5 eV on average, and was about as often too wide as too narrow.", "r²SCAN+U can choose the wrong magnetic order, or give one to a crystal that really has none."], "caution": "The crystal's structure or ground state is in some doubt; see the notes after the results.", "structure": {"cell": {"a": 3.066, "b": 9.988, "c": 18.232}, "sites": [["Ca", "4c", 0, 0.2266, 0.25], ["Fe", "4a", 0, 0, 0], ["Fe", "8f", 0, 0.2677, 0.5756], ["Fe", "8f", 0, 0.4743, 0.1561], ["O", "4c", 0, 0.5584, 0.25], ["O", "8f", 0, 0.0977, 0.0983], ["O", "8f", 0, 0.1723, 0.6654], ["O", "8f", 0, 0.3519, 0.0319]], "relaxed_in": "r²SCAN+U (U = 2.5 eV on Fe)", "starting_structure": "a calculated one from the Materials Project"}, "ground_state": {"method": "r²SCAN+U", "program": "dft", "energy_above_hull_meV_per_atom": 25, "magnetic_order": "antiferromagnetic"}, "notes_on_the_results": {"notes": ["It was stopped before it finished.", "The remaining notes are on the crystal's structure and ground state.", "Another structure of this formula, one from the Materials Project in space group P2_1/m, lies 17 meV per atom below the crystal.", "The lowest calculated mixture of competing phases rests on the fitted energy of Fe, with which that metal's compounds are usually off by 0.1 eV for each of its atoms, and seldom by over 0.3. Alloys and other metal-rich compounds of Fe are left out in r²SCAN+U, and one of them might lower the mixture.", "In its magnetic order, a distortion shifts atoms by up to 0.01 Å, which is averaged out in the structure that is given."]}, "run_times": {"this_calculation": ["HSE06 single point (52 atoms, 20 k-points, spin-polarised): 3.1 h on 16 vCPUs (AMD EPYC).", "HSE06 DFPT permittivity and Born charges with their ground state, unfinished (52 atoms, 20 k-points, spin-polarised): 11 h on 32 vCPUs (AMD EPYC).", "Together these used 398 vCPU-hours."]}}